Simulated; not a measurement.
{"formula": "CaGe2O5", "space_group": "P-1", "property": "surface energy and band edges", "of": {"face": "(1 1 0)", "termination": "2 O, with O at 0.45 Å beneath it as cut"}, "method": {"name": "r²SCAN on a slab, with HSE06 for the band edges that are marked so", "program": "dft", "known_error": "In our tests on ten faces, ionisation energies were on average 0.4 eV off in HSE06 and 0.8 in r²SCAN, and up to 1.1 and 1.7 too low (MgO), and seven faces' affinities 0.3 and 0.4 eV off on average, and up to 0.9 and 1.2; the surface energy is untested."}, "notes": ["The band edges are the crystal's own, and leave out the face's states in the gap.", "The cut breaks 6.6 Ca–O (2.37 to 2.42 Å) and 6.6 Ge–O (1.92 to 1.97 Å) bonds per nm², for the two new faces together.", "The slab is bare and stoichiometric. A learned potential (PET-OMat) chose its cut and starting positions, from which r²SCAN relaxed it, with its middle held. A reconstruction may have been missed.", "The remaining notes are on the crystal's structure and ground state.", "The gap in r²SCAN is typically 20 to 30% too narrow, by our tests."], "structure": {"cell": {"a": 5.423, "b": 5.535, "c": 6.882, "alpha": 105.18, "beta": 101.94, "gamma": 106.74}, "sites": [["Ca", "2i", 0.3388, 0.6808, 0.2307], ["Ge", "1a", 0, 0, 0], ["Ge", "1b", 0, 0, 0.5], ["Ge", "2i", 0.3113, 0.6807, 0.742], ["O", "2i", 0.068, 0.9298, 0.2459], ["O", "2i", 0.0786, 0.685, 0.8848], ["O", "2i", 0.2597, 0.3571, 0.5811], ["O", "2i", 0.3, 0.8868, 0.5889], ["O", "2i", 0.3778, 0.2345, 0.0655]], "relaxed_in": "r²SCAN", "starting_structure": "a measured one from the Crystallography Open Database", "slab": {"atoms": 96, "thickness_A": 18.0, "surface_cell": {"a": 6.88, "b": 8.79, "gamma": 87.9}}}, "values": {"surface_energy_J_per_m2": 0.69, "ionisation_energy_eV": 7.21, "electron_affinity_eV": 3.74, "ionisation_energy_hse06_eV": 8.03, "electron_affinity_hse06_eV": 3.4, "gap_at_face_eV": 3.0, "filled_surface_states_above_valence_top_eV": 0.3, "empty_surface_states_below_conduction_bottom_eV": 0.17, "tensile_surface_stress_averaged_over_directions_N_per_m": 2.3, "outer_atoms_move_out_from_slab_middle_A": {"O": -0.15}}, "ground_state": {"method": "r²SCAN", "program": "dft", "energy_above_hull_meV_per_atom": 0, "magnetic_order": "none"}, "run_times": {"this_property": ["The learned potential PET-OMat, first guess at the structure, which DFT may not use (16 atoms): 10 s on 4 vCPUs (Intel Xeon).", "The learned potential PET-OMat, screening and relaxations of candidate slabs, 3 runs (at most 128 atoms): from 1.9 min (1 face) to 10 min (18 faces) on 16 vCPUs, summing to 16 min.", "r²SCAN relaxation in a fixed cell, 6 runs (cell with vacuum): from 46 s (48 atoms, 9 k-points, 5 steps) to 2.5 min (96 atoms, 6 k-points, 6 steps) on 16 vCPUs (AMD EPYC), summing to 9.3 min.", "r²SCAN single point, 9 runs (cell with vacuum): from 8 s (48 atoms, 6 k-points) to 45 s (80 atoms, 12 k-points) on 16 vCPUs (AMD EPYC), summing to 3.3 min.", "r²SCAN single point, 3 runs (16 atoms): from 5 s to 6 s (both of those: 60 k-points) on 4 vCPUs (AMD EPYC), summing to 17 s.", "r²SCAN single point with band energies, 3 runs (cell with vacuum): from 99 s (80 atoms, 12 k-points, bands at 29 k-points) to 4.0 min (96 atoms, 9 k-points, bands at 20 k-points) on 16 vCPUs (AMD EPYC), summing to 8.4 min.", "r²SCAN single point with band energies, 2 runs (16 atoms, bands at 1 k-point): 4 s (36 k-points) and 5 s (48 k-points) on 4 vCPUs (AMD EPYC).", "HSE06 single point with band energies (16 atoms, 36 k-points, bands at 1 k-point): 53 s on 16 vCPUs (AMD EPYC).", "HSE06 single point, 3 runs (cell with vacuum): from 4.0 min (48 atoms, 6 k-points) to 46 min (64 atoms, 4 k-points) on 16 vCPUs (AMD EPYC), summing to 54 min.", "Together these used 25 vCPU-hours.", "These runs were for 3 cuts of its faces together."]}}